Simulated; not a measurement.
{"formula": "Mn2ZrF8", "space_group": "I-4", "property": "band gap and magnetic moments under pressure", "method": {"name": "r²SCAN+U (U = 1.7 eV on Mn), from cells of slightly less and more volume with the shape and atoms relaxed, at 0 K", "program": "dft", "known_error": "In our tests of r²SCAN on nine mostly stiff crystals without moments, the gap's dE/d ln V was on average 1.0 eV from the measured one and its dE/dP 7 meV per GPa, though a soft crystal's error per GPa can be many times that, and those tests say nothing of a magnet's slopes."}, "notes": ["The remaining notes are on the crystal's structure and ground state.", "In our tests on five chlorides and bromides, the gap in r²SCAN with a U was up to 1.5 eV too narrow. We have tested no fluoride, whose gap may be several eV too narrow.", "r²SCAN+U can choose the wrong magnetic order, or give one to a crystal that really has none."], "structure": {"cell": {"a": 4.996, "c": 10.87}, "sites": [["Mn", "4e", 0, 0, 0.3229], ["Zr", "2a", 0, 0, 0], ["F", "8g", 0.182, 0.189, 0.1682], ["F", "8g", 0.2241, 0.7627, 0.5612]], "relaxed_in": "r²SCAN+U (U = 1.7 eV on Mn)", "starting_structure": "a calculated one from the Open Quantum Materials Database"}, "values": {"gap_slope_with_pressure_meV_per_GPa": null, "gap_slope_with_log_volume_eV": null, "least_direct_gap_slope_with_log_volume_eV": null, "log_moment_slope_with_log_volume": null, "hydrostatic_bulk_modulus_GPa": null}, "ground_state": {"method": "r²SCAN+U", "program": "dft", "energy_above_hull_meV_per_atom": 0, "band_gap_eV": 4.66, "magnetic_order": "antiferromagnetic"}, "notes_on_the_results": {"notes": ["Under pressure the structure rearranges, with atoms moving by up to 0.15 Å, so the numbers that follow may be far off, and don't count as results. With 2% less and more volume (steps of 0.02 in ln V), and the shape and atoms relaxed, in the same magnetic order, the pressure changes by +1.52 and −2.07 GPa, which is a bulk modulus of 89.6 GPa. Each 1% of volume changes a by 0.40% and c by 0.20%. The r²SCAN+U gap changes by −3 meV when squeezed and by +70 meV when stretched. Those make no single slope. The squeezed side alone gives a dE/d ln V of 0.17 eV and the stretched side 3.48, and neither counts as a result. The least direct gap changes by −7 meV when squeezed and by +70 meV when stretched. Those make no single slope. The squeezed side alone gives a dE/d ln V of 0.36 eV and the stretched side 3.51, and neither counts as a result. The integral of the spin density's size, which is 0.90 μB per atom, changes by −0.06% when squeezed and by +0.08% when stretched, so d ln m/d ln V is 0.03.", "The remaining notes are on the crystal's structure and ground state.", "The crystal's structure is within 0.1 Å of space group I-42m."]}, "run_times": {"this_property": ["r²SCAN+U relaxation in a fixed cell, 7 runs (22 atoms, 144 k-points, spin-polarised): from 15 s (1 step) to 39 s (5 steps) on 16 vCPUs (AMD EPYC), summing to 3.6 min.", "r²SCAN+U single point with band energies, 3 runs (22 atoms, 144 k-points, bands at 16 k-points, spin-polarised): 14 to 16 s each on 16 vCPUs (AMD EPYC), summing to 45 s.", "Together these used 70 vCPU-minutes."]}}